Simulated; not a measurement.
{"material": "amorphous Be₀.₈In₀.₂O₁.₁ on GaN", "family": "amorphous insulators on GaN and silicon carbide", "design": {"channel": "GaN", "host": "Be", "guest": "In", "share": 0.2, "nitrogen": 0}, "what": "one periodic stack of amorphous Be₀.₈In₀.₂O₁.₁ and GaN(0001), with two interfaces", "formula": "Be56Ga120In14H18N120O86", "method": "Quenched from the melt with the learned potential PET-MAD, and partly relaxed in r²SCAN with the channel's inner planes held. The barriers use this stack's line-up, HSE06 edges for the channel, and dielectric-dependent PBE0 edges for the vibrating glass. The channel is two mirrored halves, whose backs are capped with hydrogen and face each other across a gap.", "check_against_measurements": {"summary": "Barriers for holes were compared with 18 photoemission values from three groups, mostly of simple oxides on GaN. A change of insulator within one group's values was 0.63 eV off, against 1.03 eV for predicting no change, but among the metal oxides alone it was hardly better than predicting no change. Barriers for electrons failed the same check (1.6 eV off, no better than no change), and oxynitrides, the interface's own dipole and the other properties are unchecked.", "properties": {"barrier for holes": {"bar": "missed, with an error in a change of 0.63 eV, where 0.5 was allowed and predicting no change gives 1.03", "least_change_taken_as_resolved": "0.65 eV"}}, "failed": {"barrier for electrons": "an error in a change of 1.63 eV, against a bar of 0.50 and 1.60 for predicting no change"}}, "known_limit": "Against 12 measured cases on GaN and SiC, ten of this method's conduction edges were within about 0.8 eV, as often high as low. MgO's was about 3 eV too low, and that of an oxide of Al and Ti 1.5 eV too high. So a change in the barrier for electrons between insulators was no better than predicting none.", "caveats": ["By our own rule, a cell is partly crystallised if its cations' strongest Bragg peak is over half a perfect crystal's. Glassy ones have 0.15 to 0.4 of it, and some lie between.", "The hybrid's gaps of these glasses can miss those of real films by about 2 eV either way. Silica's is 9.9 eV against a measured 8.9 (Afanas'ev and Stesmans, 2000), and MgO's barriers on GaN are 2.3 eV for holes and 0.1 for electrons, against a measured 1.2 and 2.8 (Supardan and colleagues, 2019)."], "quench_ps": 13.8, "partly_crystallised": false, "strongest_bragg_peak_of_the_cations": 0.155, "barriers_ev": {"electrons": 0.753, "holes": 1.575}, "r2scan_gap_at_one_k_point_ev": 2.168, "largest_force_left_ev_angstrom": 0.058, "structure_from_learned_potential": {"lattice_angstrom": [[9.567, 5.524, 0.0], [-9.567, 5.524, 0.0], [0.0, 0.0, 45.274]], "sites_fractional": [["Ga", 0.9936, 0.4938, 0.6204], ["Ga", 0.1625, 0.8342, 0.6201], ["Ga", 0.0034, 0.0028, 0.6194], ["Ga", 0.1623, 0.3319, 0.6161], ["Ga", 0.3299, 0.6621, 0.6213], ["Ga", 0.3328, 0.1709, 0.6203], ["Ga", 0.5021, 0.503, 0.6187], ["Ga", 0.6738, 0.8385, 0.6197], ["Ga", 0.4897, 0.996, 0.6209], ["Ga", 0.6621, 0.3316, 0.6195], ["Ga", 0.8289, 0.6641, 0.6222], ["Ga", 0.835, 0.166, 0.6193], ["N", 0.1634, 0.665, 0.6074], ["N", 0.3288, 0.0012, 0.6054], ["N", 0.1662, 0.1656, 0.6038], ["N", 0.3331, 0.4994, 0.6051], ["N", 0.4994, 0.8318, 0.6076], ["N", 0.499, 0.3355, 0.6051], ["N", 0.6691, 0.6692, 0.6053], ["N", 0.8374, 0.0033, 0.6047], ["N", 0.6634, 0.1624, 0.607], ["N", 0.8302, 0.5005, 0.6066], ["N", 0.9935, 0.8297, 0.6067], ["N", 0.9948, 0.3326, 0.6036], ["Ga", 0.1663, 0.6662, 0.5633], ["Ga", 0.3328, 0.0006, 0.5626], ["Ga", 0.1668, 0.166, 0.5617], ["Ga", 0.3339, 0.5004, 0.5622], ["Ga", 0.5, 0.833, 0.5634], ["Ga", 0.4994, 0.3334, 0.5623], ["Ga", 0.6677, 0.6672, 0.5625], ["Ga", 0.8343, 0.0008, 0.5621], ["Ga", 0.6664, 0.1659, 0.5631], ["Ga", 0.8331, 0.5005, 0.563], ["Ga", 0.9986, 0.8325, 0.563], ["Ga", 0.9988, 0.3332, 0.5615], ["N", 0.0, 0.5, 0.5482], ["N", 0.1667, 0.8333, 0.5482], ["N", 0.0, 0.0, 0.5482], ["N", 0.1667, 0.3333, 0.5482], ["N", 0.3333, 0.6667, 0.5482], ["N", 0.3333, 0.1667, 0.5482], ["N", 0.5, 0.5, 0.5482], ["N", 0.6667, 0.8333, 0.5482], ["N", 0.5, 0.0, 0.5482], ["N", 0.6667, 0.3333, 0.5482], ["N", 0.8333, 0.6667, 0.5482], ["N", 0.8333, 0.1667, 0.5482], ["Ga", 0.0, 0.5, 0.505], ["Ga", 0.1667, 0.8333, 0.505], ["Ga", 0.0, 0.0, 0.505], ["Ga", 0.1667, 0.3333, 0.505], ["Ga", 0.3333, 0.6667, 0.505], ["Ga", 0.3333, 0.1667, 0.505], ["Ga", 0.5, 0.5, 0.505], ["Ga", 0.6667, 0.8333, 0.505], ["Ga", 0.5, 0.0, 0.505], ["Ga", 0.6667, 0.3333, 0.505], ["Ga", 0.8333, 0.6667, 0.505], ["Ga", 0.8333, 0.1667, 0.505], ["N", 0.1667, 0.6667, 0.4909], ["N", 0.3333, 1.0, 0.4909], ["N", 0.1667, 0.1667, 0.4909], ["N", 0.3333, 0.5, 0.4909], ["N", 0.5, 0.8333, 0.4909], ["N", 0.5, 0.3333, 0.4909], ["N", 0.6667, 0.6667, 0.4909], ["N", 0.8333, 1.0, 0.4909], ["N", 0.6667, 0.1667, 0.4909], ["N", 0.8333, 0.5, 0.4909], ["N", 0.0, 0.8333, 0.4909], ["N", 1.0, 0.3333, 0.4909], ["Ga", 0.1667, 0.6667, 0.4476], ["Ga", 0.3333, 1.0, 0.4476], ["Ga", 0.1667, 0.1667, 0.4476], ["Ga", 0.3333, 0.5, 0.4476], ["Ga", 0.5, 0.8333, 0.4476], ["Ga", 0.5, 0.3333, 0.4476], ["Ga", 0.6667, 0.6667, 0.4476], ["Ga", 0.8333, 1.0, 0.4476], ["Ga", 0.6667, 0.1667, 0.4476], ["Ga", 0.8333, 0.5, 0.4476], ["Ga", 0.0, 0.8333, 0.4476], ["Ga", 1.0, 0.3333, 0.4476], ["N", 0.0, 0.5, 0.4335], ["N", 0.1667, 0.8333, 0.4335], ["N", 0.0, 0.0, 0.4335], ["N", 0.1667, 0.3333, 0.4335], ["N", 0.3333, 0.6667, 0.4335], ["N", 0.3333, 0.1667, 0.4335], ["N", 0.5, 0.5, 0.4335], ["N", 0.6667, 0.8333, 0.4335], ["N", 0.5, 0.0, 0.4335], ["N", 0.6667, 0.3333, 0.4335], ["N", 0.8333, 0.6667, 0.4335], ["N", 0.8333, 0.1667, 0.4335], ["Ga", 0.0, 0.5, 0.3903], ["Ga", 0.1667, 0.8333, 0.3903], ["Ga", 0.0, 0.0, 0.3903], ["Ga", 0.1667, 0.3333, 0.3903], ["Ga", 0.3333, 0.6667, 0.3903], ["Ga", 0.3333, 0.1667, 0.3903], ["Ga", 0.5, 0.5, 0.3903], ["Ga", 0.6667, 0.8333, 0.3903], ["Ga", 0.5, 0.0, 0.3903], ["Ga", 0.6667, 0.3333, 0.3903], ["Ga", 0.8333, 0.6667, 0.3903], ["Ga", 0.8333, 0.1667, 0.3903], ["N", 0.1667, 0.6667, 0.3761], ["N", 0.3333, 1.0, 0.3761], ["N", 0.1667, 0.1667, 0.3761], ["N", 0.3333, 0.5, 0.3761], ["N", 0.5, 0.8333, 0.3761], ["N", 0.5, 0.3333, 0.3761], ["N", 0.6667, 0.6667, 0.3761], ["N", 0.8333, 1.0, 0.3761], ["N", 0.6667, 0.1667, 0.3761], ["N", 0.8333, 0.5, 0.3761], ["N", 0.0, 0.8333, 0.3761], ["N", 1.0, 0.3333, 0.3761], ["H", 0.3333, 1.0, 0.3536], ["H", 0.1667, 0.1667, 0.3536], ["H", 0.3333, 0.5, 0.3536], ["H", 0.5, 0.8333, 0.3536], ["H", 0.6667, 0.6667, 0.3536], ["H", 0.6667, 0.1667, 0.3536], ["H", 0.8333, 0.5, 0.3536], ["H", 0.0, 0.8333, 0.3536], ["H", 1.0, 0.3333, 0.3536], ["Ga", 0.0017, 0.4938, 0.0073], ["Ga", 0.1684, 0.8324, 0.0026], ["Ga", 0.9996, 0.9932, 0.9996], ["Ga", 0.176, 0.3293, 0.997], ["Ga", 0.3377, 0.668, 0.0005], ["Ga", 0.3382, 0.16, 0.9966], ["Ga", 0.5006, 0.4991, 0.0007], ["Ga", 0.6689, 0.8246, 0.0008], ["Ga", 0.5031, 0.9952, 0.002], ["Ga", 0.6611, 0.3243, 1.0], ["Ga", 0.831, 0.6607, 0.9996], ["Ga", 0.8277, 0.1587, 0.9975], ["N", 0.167, 0.6624, 0.0149], ["N", 0.3377, 0.9994, 0.0154], ["N", 0.17, 0.1602, 0.012], ["N", 0.3322, 0.4982, 0.0142], ["N", 0.505, 0.83, 0.0151], ["N", 0.4968, 0.3295, 0.0135], ["N", 0.6689, 0.6603, 0.016], ["N", 0.8347, 0.9985, 0.0136], ["N", 0.6693, 0.1634, 0.0152], ["N", 0.8328, 0.493, 0.0135], ["N", 0.9969, 0.8259, 0.0143], ["N", 0.0023, 0.3253, 0.0115], ["Ga", 0.1686, 0.6678, 0.0585], ["Ga", 0.3348, 0.0018, 0.0577], ["Ga", 0.168, 0.1657, 0.056], ["Ga", 0.3333, 0.4996, 0.057], ["Ga", 0.5012, 0.8332, 0.0578], ["Ga", 0.4987, 0.3323, 0.0568], ["Ga", 0.6667, 0.6659, 0.058], ["Ga", 0.8334, 0.9999, 0.0567], ["Ga", 0.6674, 0.1663, 0.0575], ["Ga", 0.8313, 0.4993, 0.0578], ["Ga", 0.9989, 0.8325, 0.0574], ["Ga", 0.0003, 0.3294, 0.0571], ["N", 0.0, 0.5, 0.0715], ["N", 0.1667, 0.8333, 0.0715], ["N", 0.0, 0.0, 0.0715], ["N", 0.1667, 0.3333, 0.0715], ["N", 0.3333, 0.6667, 0.0715], ["N", 0.3333, 0.1667, 0.0715], ["N", 0.5, 0.5, 0.0715], ["N", 0.6667, 0.8333, 0.0715], ["N", 0.5, 0.0, 0.0715], ["N", 0.6667, 0.3333, 0.0715], ["N", 0.8333, 0.6667, 0.0715], ["N", 0.8333, 0.1667, 0.0715], ["Ga", 0.0, 0.5, 0.1147], ["Ga", 0.1667, 0.8333, 0.1147], ["Ga", 0.0, 0.0, 0.1147], ["Ga", 0.1667, 0.3333, 0.1147], ["Ga", 0.3333, 0.6667, 0.1147], ["Ga", 0.3333, 0.1667, 0.1147], ["Ga", 0.5, 0.5, 0.1147], ["Ga", 0.6667, 0.8333, 0.1147], ["Ga", 0.5, 0.0, 0.1147], ["Ga", 0.6667, 0.3333, 0.1147], ["Ga", 0.8333, 0.6667, 0.1147], ["Ga", 0.8333, 0.1667, 0.1147], ["N", 0.1667, 0.6667, 0.1289], ["N", 0.3333, 1.0, 0.1289], ["N", 0.1667, 0.1667, 0.1289], ["N", 0.3333, 0.5, 0.1289], ["N", 0.5, 0.8333, 0.1289], ["N", 0.5, 0.3333, 0.1289], ["N", 0.6667, 0.6667, 0.1289], ["N", 0.8333, 1.0, 0.1289], ["N", 0.6667, 0.1667, 0.1289], ["N", 0.8333, 0.5, 0.1289], ["N", 0.0, 0.8333, 0.1289], ["N", 1.0, 0.3333, 0.1289], ["Ga", 0.1667, 0.6667, 0.1721], ["Ga", 0.3333, 1.0, 0.1721], ["Ga", 0.1667, 0.1667, 0.1721], ["Ga", 0.3333, 0.5, 0.1721], ["Ga", 0.5, 0.8333, 0.1721], ["Ga", 0.5, 0.3333, 0.1721], ["Ga", 0.6667, 0.6667, 0.1721], ["Ga", 0.8333, 1.0, 0.1721], ["Ga", 0.6667, 0.1667, 0.1721], ["Ga", 0.8333, 0.5, 0.1721], ["Ga", 0.0, 0.8333, 0.1721], ["Ga", 1.0, 0.3333, 0.1721], ["N", 0.0, 0.5, 0.1862], ["N", 0.1667, 0.8333, 0.1862], ["N", 0.0, 0.0, 0.1862], ["N", 0.1667, 0.3333, 0.1862], ["N", 0.3333, 0.6667, 0.1862], ["N", 0.3333, 0.1667, 0.1862], ["N", 0.5, 0.5, 0.1862], ["N", 0.6667, 0.8333, 0.1862], ["N", 0.5, 0.0, 0.1862], ["N", 0.6667, 0.3333, 0.1862], ["N", 0.8333, 0.6667, 0.1862], ["N", 0.8333, 0.1667, 0.1862], ["Ga", 0.0, 0.5, 0.2295], ["Ga", 0.1667, 0.8333, 0.2295], ["Ga", 0.0, 0.0, 0.2295], ["Ga", 0.1667, 0.3333, 0.2295], ["Ga", 0.3333, 0.6667, 0.2295], ["Ga", 0.3333, 0.1667, 0.2295], ["Ga", 0.5, 0.5, 0.2295], ["Ga", 0.6667, 0.8333, 0.2295], ["Ga", 0.5, 0.0, 0.2295], ["Ga", 0.6667, 0.3333, 0.2295], ["Ga", 0.8333, 0.6667, 0.2295], ["Ga", 0.8333, 0.1667, 0.2295], ["N", 0.1667, 0.6667, 0.2436], ["N", 0.3333, 1.0, 0.2436], ["N", 0.1667, 0.1667, 0.2436], ["N", 0.3333, 0.5, 0.2436], ["N", 0.5, 0.8333, 0.2436], ["N", 0.5, 0.3333, 0.2436], ["N", 0.6667, 0.6667, 0.2436], ["N", 0.8333, 1.0, 0.2436], ["N", 0.6667, 0.1667, 0.2436], ["N", 0.8333, 0.5, 0.2436], ["N", 0.0, 0.8333, 0.2436], ["N", 1.0, 0.3333, 0.2436], ["H", 0.3333, 1.0, 0.2661], ["H", 0.1667, 0.1667, 0.2661], ["H", 0.3333, 0.5, 0.2661], ["H", 0.5, 0.8333, 0.2661], ["H", 0.6667, 0.6667, 0.2661], ["H", 0.6667, 0.1667, 0.2661], ["H", 0.8333, 0.5, 0.2661], ["H", 0.0, 0.8333, 0.2661], ["H", 1.0, 0.3333, 0.2661], ["O", 0.7453, 0.2313, 0.8708], ["Be", 0.4517, 0.8737, 0.7162], ["Be", 0.2013, 0.4481, 0.7634], ["In", 0.0395, 0.1965, 0.73], ["Be", 0.525, 0.8388, 0.8843], ["Be", 0.9309, 0.918, 0.7273], ["Be", 0.7717, 0.6801, 0.8165], ["O", 0.1167, 0.3866, 0.7926], ["Be", 0.0615, 0.1797, 0.8521], ["Be", 0.2148, 0.7738, 0.84], ["In", 0.6549, 0.1501, 0.6807], ["O", 0.5189, 0.5326, 0.9611], ["O", 0.5169, 0.792, 0.9165], ["O", 0.6321, 0.2798, 0.9612], ["O", 0.4757, 0.3349, 0.9157], ["O", 0.1985, 0.2247, 0.7017], ["O", 0.9464, 0.0178, 0.8563], ["O", 0.3074, 0.8527, 0.7647], ["O", 0.4336, 0.724, 0.7891], ["Be", 0.622, 0.6423, 0.8706], ["O", 0.6973, 0.8003, 0.9617], ["O", 0.3095, 0.2026, 0.6588], ["Be", 0.2515, 0.8386, 0.7956], ["Be", 0.3246, 0.3644, 0.7172], ["O", 0.2603, 0.0206, 0.7002], ["Be", 0.5779, 0.1193, 0.8821], ["Be", 0.9858, 0.6731, 0.7923], ["In", 0.6354, 0.447, 0.6914], ["O", 0.5905, 0.3863, 0.7795], ["Be", 0.8259, 0.9157, 0.9462], ["In", 0.7123, 0.967, 0.7415], ["O", 0.2985, 0.8107, 0.704], ["Be", 0.13, 0.6228, 0.8891], ["O", 0.2155, 0.3449, 0.9575], ["O", 0.5333, 0.5506, 0.6593], ["O", 0.3536, 0.6989, 0.9608], ["O", 0.2791, 0.4276, 0.9006], ["O", 0.7415, 0.5621, 0.7328], ["O", 0.842, 0.1487, 0.6619], ["Be", 0.5049, 0.6303, 0.7848], ["O", 0.9198, 0.1713, 0.9016], ["Be", 0.3239, 0.185, 0.6945], ["O", 0.9634, 0.4356, 0.6591], ["Be", 0.0342, 0.9378, 0.9315], ["O", 0.0878, 0.0538, 0.9066], ["O", 0.8382, 0.0269, 0.791], ["O", 0.7641, 0.3048, 0.8119], ["O", 0.7408, 0.4652, 0.8953], ["O", 0.9834, 0.2674, 0.8468], ["O", 0.3257, 0.6262, 0.6612], ["O", 0.106, 0.6254, 0.9228], ["Be", 0.0796, 0.4326, 0.8518], ["O", 0.9923, 0.8428, 0.7051], ["In", 0.7369, 0.8961, 0.8289], ["Be", 0.9124, 0.9362, 0.7779], ["O", 0.5932, 0.1758, 0.9145], ["O", 0.6411, 0.6951, 0.7055], ["In", 0.3246, 0.1398, 0.8463], ["Be", 0.6659, 0.6463, 0.9485], ["O", 0.5014, 0.9931, 0.9607], ["O", 0.4465, 0.3205, 0.7138], ["O", 0.2218, 0.251, 0.8567], ["O", 0.3549, 0.8849, 0.823], ["O", 0.3685, 0.5189, 0.7059], ["O", 0.8746, 0.0107, 0.7083], ["Be", 0.7392, 0.3168, 0.9018], ["Be", 0.3336, 0.9003, 0.8879], ["O", 0.4598, 0.9964, 0.6613], ["O", 0.6231, 0.6708, 0.8098], ["Be", 0.6009, 0.4703, 0.904], ["O", 0.3852, 0.4693, 0.8031], ["O", 0.0372, 0.8301, 0.8592], ["O", 0.5257, 0.1556, 0.8476], ["Be", 0.0018, 0.3177, 0.6695], ["Be", 0.4946, 0.9945, 0.8407], ["O", 0.033, 0.3731, 0.7041], ["O", 0.997, 0.712, 0.7597], ["O", 0.976, 0.9737, 0.9593], ["Be", 0.9667, 0.8947, 0.842], ["O", 0.2776, 0.0065, 0.8812], ["Be", 0.9346, 0.0352, 0.8953], ["Be", 0.1145, 0.9153, 0.8882], ["Be", 0.1679, 0.7853, 0.9322], ["Be", 0.3531, 0.7285, 0.7597], ["In", 0.3687, 0.2899, 0.779], ["O", 0.1252, 0.3062, 0.6555], ["O", 0.7973, 0.8319, 0.7515], ["In", 0.3719, 0.5544, 0.9355], ["O", 0.4959, 0.9557, 0.8752], ["O", 0.6226, 0.7935, 0.8693], ["Be", 0.706, 0.6885, 0.7354], ["O", 0.807, 0.6478, 0.6661], ["O", 0.8505, 0.4336, 0.761], ["O", 0.8657, 0.3571, 0.9231], ["Be", 0.8229, 0.3177, 0.7389], ["Be", 0.7534, 0.4155, 0.7894], ["In", 0.8964, 0.6026, 0.8556], ["O", 0.7722, 0.3299, 0.7074], ["O", 0.198, 0.8584, 0.964], ["Be", 0.4351, 0.8381, 0.9398], ["Be", 0.3129, 0.4275, 0.8665], ["O", 0.857, 0.2003, 0.7496], ["In", 0.256, 0.2439, 0.9212], ["Be", 0.1039, 0.9437, 0.6794], ["O", 0.2799, 0.1133, 0.8027], ["O", 0.8974, 0.8465, 0.8103], ["Be", 0.9342, 0.6951, 0.6899], ["O", 0.4835, 0.505, 0.8591], ["Be", 0.6168, 0.4913, 0.7554], ["In", 0.9015, 0.2419, 0.7962], ["Be", 0.6874, 0.7086, 0.673], ["Be", 0.2421, 0.4506, 0.8144], ["Be", 0.6394, 0.1446, 0.9483], ["In", 0.2059, 0.5849, 0.7028], ["O", 0.156, 0.8529, 0.6603], ["O", 0.7892, 0.1413, 0.9569], ["O", 0.4828, 0.7742, 0.7344], ["O", 0.3309, 0.881, 0.9223], ["Be", 0.3435, 0.9797, 0.95], ["O", 0.9723, 0.5923, 0.7064], ["Be", 0.5109, 0.2432, 0.9366], ["Be", 0.4084, 0.5586, 0.6732], ["O", 0.2262, 0.5823, 0.7493], ["Be", 0.3052, 0.9226, 0.6788], ["O", 0.7359, 0.8567, 0.6586], ["O", 0.2379, 0.7498, 0.8722], ["O", 0.5991, 0.9674, 0.8215], ["O", 0.757, 0.6711, 0.8527], ["Be", 0.6839, 0.241, 0.8398], ["O", 0.3545, 0.1349, 0.9546], ["O", 0.5845, 0.0191, 0.7172], ["O", 0.0139, 0.5113, 0.8675], ["Be", 0.6633, 0.7901, 0.9062], ["O", 0.0361, 0.0191, 0.7532], ["O", 0.0269, 0.027, 0.6614], ["O", 0.117, 0.7266, 0.812], ["O", 0.0519, 0.8199, 0.9179], ["Be", 0.922, 0.4396, 0.6931], ["O", 0.6307, 0.3091, 0.6594], ["O", 0.234, 0.4908, 0.846], ["Be", 0.1642, 0.1974, 0.6676], ["Be", 0.8618, 0.0027, 0.6729], ["O", 0.6323, 0.6272, 0.9098], ["O", 0.5467, 0.5872, 0.7541], ["Be", 0.4658, 0.8488, 0.8077], ["In", 0.8975, 0.5595, 0.9297], ["O", 0.2504, 0.3451, 0.7504], ["Be", 0.499, 0.6421, 0.7239], ["Be", 0.8968, 0.5741, 0.741], ["In", 0.1657, 0.8636, 0.7349], ["O", 0.817, 0.9064, 0.9127], ["Be", 0.8831, 0.2282, 0.8744], ["Be", 0.503, 0.5408, 0.8267], ["O", 0.7994, 0.6259, 0.9591], ["Be", 0.878, 0.2276, 0.9291], ["O", 0.8367, 0.5777, 0.8081]]}, "structure_after_r2scan": {"lattice_angstrom": [[9.567, 5.524, 0.0], [-9.567, 5.524, 0.0], [0.0, 0.0, 45.274]], "sites_fractional": [["Ga", 0.9944, 0.4968, 0.6202], ["Ga", 0.1635, 0.8374, 0.6201], ["Ga", 0.0039, 0.0052, 0.6195], ["Ga", 0.163, 0.3346, 0.616], ["Ga", 0.3308, 0.665, 0.6211], ["Ga", 0.3332, 0.1738, 0.6203], ["Ga", 0.5027, 0.5057, 0.6188], ["Ga", 0.6747, 0.8412, 0.6196], ["Ga", 0.4905, 0.9989, 0.6209], ["Ga", 0.6625, 0.3343, 0.6194], ["Ga", 0.8298, 0.6668, 0.6222], ["Ga", 0.8357, 0.1686, 0.6193], ["N", 0.1642, 0.6679, 0.6074], ["N", 0.3296, 0.0041, 0.6054], ["N", 0.1665, 0.1681, 0.6038], ["N", 0.334, 0.5021, 0.605], ["N", 0.5004, 0.8348, 0.6075], ["N", 0.4995, 0.3381, 0.6051], ["N", 0.6701, 0.6719, 0.6053], ["N", 0.8385, 0.0062, 0.6047], ["N", 0.6641, 0.1652, 0.607], ["N", 0.8307, 0.5029, 0.6066], ["N", 0.9942, 0.8324, 0.6067], ["N", 0.9954, 0.3352, 0.6036], ["Ga", 0.1664, 0.6667, 0.5633], ["Ga", 0.3329, 0.0009, 0.5626], ["Ga", 0.1668, 0.1662, 0.5618], ["Ga", 0.334, 0.5006, 0.5622], ["Ga", 0.5001, 0.8335, 0.5634], ["Ga", 0.4994, 0.3337, 0.5624], ["Ga", 0.668, 0.6675, 0.5625], ["Ga", 0.8346, 0.0011, 0.5622], ["Ga", 0.6663, 0.1661, 0.5631], ["Ga", 0.8331, 0.501, 0.563], ["Ga", 0.9985, 0.8328, 0.5631], ["Ga", 0.9988, 0.3333, 0.5616], ["N", 0.0, 0.5, 0.5482], ["N", 0.1667, 0.8333, 0.5482], ["N", 0.0, 0.0, 0.5482], ["N", 0.1667, 0.3333, 0.5482], ["N", 0.3333, 0.6667, 0.5482], ["N", 0.3333, 0.1667, 0.5482], ["N", 0.5, 0.5, 0.5482], ["N", 0.6667, 0.8333, 0.5482], ["N", 0.5, 0.0, 0.5482], ["N", 0.6667, 0.3333, 0.5482], ["N", 0.8333, 0.6667, 0.5482], ["N", 0.8333, 0.1667, 0.5482], ["Ga", 0.0, 0.5, 0.505], ["Ga", 0.1667, 0.8333, 0.505], ["Ga", 0.0, 0.0, 0.505], ["Ga", 0.1667, 0.3333, 0.505], ["Ga", 0.3333, 0.6667, 0.505], ["Ga", 0.3333, 0.1667, 0.505], ["Ga", 0.5, 0.5, 0.505], ["Ga", 0.6667, 0.8333, 0.505], ["Ga", 0.5, 0.0, 0.505], ["Ga", 0.6667, 0.3333, 0.505], ["Ga", 0.8333, 0.6667, 0.505], ["Ga", 0.8333, 0.1667, 0.505], ["N", 0.1667, 0.6667, 0.4909], ["N", 0.3333, 1.0, 0.4909], ["N", 0.1667, 0.1667, 0.4909], ["N", 0.3333, 0.5, 0.4909], ["N", 0.5, 0.8333, 0.4909], ["N", 0.5, 0.3333, 0.4909], ["N", 0.6667, 0.6667, 0.4909], ["N", 0.8333, 1.0, 0.4909], ["N", 0.6667, 0.1667, 0.4909], ["N", 0.8333, 0.5, 0.4909], ["N", 0.0, 0.8333, 0.4909], ["N", 1.0, 0.3333, 0.4909], ["Ga", 0.1667, 0.6667, 0.4476], ["Ga", 0.3333, 1.0, 0.4476], ["Ga", 0.1667, 0.1667, 0.4476], ["Ga", 0.3333, 0.5, 0.4476], ["Ga", 0.5, 0.8333, 0.4476], ["Ga", 0.5, 0.3333, 0.4476], ["Ga", 0.6667, 0.6667, 0.4476], ["Ga", 0.8333, 1.0, 0.4476], ["Ga", 0.6667, 0.1667, 0.4476], ["Ga", 0.8333, 0.5, 0.4476], ["Ga", 0.0, 0.8333, 0.4476], ["Ga", 1.0, 0.3333, 0.4476], ["N", 0.0, 0.5, 0.4335], ["N", 0.1667, 0.8333, 0.4335], ["N", 0.0, 0.0, 0.4335], ["N", 0.1667, 0.3333, 0.4335], ["N", 0.3333, 0.6667, 0.4335], ["N", 0.3333, 0.1667, 0.4335], ["N", 0.5, 0.5, 0.4335], ["N", 0.6667, 0.8333, 0.4335], ["N", 0.5, 0.0, 0.4335], ["N", 0.6667, 0.3333, 0.4335], ["N", 0.8333, 0.6667, 0.4335], ["N", 0.8333, 0.1667, 0.4335], ["Ga", 0.0, 0.5, 0.3903], ["Ga", 0.1667, 0.8333, 0.3903], ["Ga", 0.0, 0.0, 0.3903], ["Ga", 0.1667, 0.3333, 0.3903], ["Ga", 0.3333, 0.6667, 0.3903], ["Ga", 0.3333, 0.1667, 0.3903], ["Ga", 0.5, 0.5, 0.3903], ["Ga", 0.6667, 0.8333, 0.3903], ["Ga", 0.5, 0.0, 0.3903], ["Ga", 0.6667, 0.3333, 0.3903], ["Ga", 0.8333, 0.6667, 0.3903], ["Ga", 0.8333, 0.1667, 0.3903], ["N", 0.1667, 0.6667, 0.3761], ["N", 0.3333, 1.0, 0.3761], ["N", 0.1667, 0.1667, 0.3761], ["N", 0.3333, 0.5, 0.3761], ["N", 0.5, 0.8333, 0.3761], ["N", 0.5, 0.3333, 0.3761], ["N", 0.6667, 0.6667, 0.3761], ["N", 0.8333, 1.0, 0.3761], ["N", 0.6667, 0.1667, 0.3761], ["N", 0.8333, 0.5, 0.3761], ["N", 0.0, 0.8333, 0.3761], ["N", 1.0, 0.3333, 0.3761], ["H", 0.3333, 1.0, 0.3536], ["H", 0.1667, 0.1667, 0.3536], ["H", 0.3333, 0.5, 0.3536], ["H", 0.5, 0.8333, 0.3536], ["H", 0.6667, 0.6667, 0.3536], ["H", 0.6667, 0.1667, 0.3536], ["H", 0.8333, 0.5, 0.3536], ["H", 0.0, 0.8333, 0.3536], ["H", 1.0, 0.3333, 0.3536], ["Ga", 0.0017, 0.4956, 0.0071], ["Ga", 0.1685, 0.8345, 0.0025], ["Ga", 0.9992, 0.995, 0.9994], ["Ga", 0.1762, 0.3313, 0.9965], ["Ga", 0.3372, 0.6696, 0.0001], ["Ga", 0.338, 0.1619, 0.9964], ["Ga", 0.5001, 0.501, 0.0005], ["Ga", 0.6688, 0.8266, 0.0007], ["Ga", 0.5029, 0.9967, 0.0018], ["Ga", 0.6606, 0.3264, 1.0], ["Ga", 0.8306, 0.6623, 0.9994], ["Ga", 0.8273, 0.1607, 0.9973], ["N", 0.1673, 0.6645, 0.0148], ["N", 0.3381, 0.0014, 0.0153], ["N", 0.17, 0.162, 0.0119], ["N", 0.332, 0.5002, 0.014], ["N", 0.5049, 0.8316, 0.015], ["N", 0.4963, 0.3313, 0.0135], ["N", 0.6688, 0.6622, 0.0159], ["N", 0.8345, 0.0001, 0.0135], ["N", 0.669, 0.165, 0.015], ["N", 0.8325, 0.4947, 0.0134], ["N", 0.9969, 0.8279, 0.0142], ["N", 0.0022, 0.3266, 0.0114], ["Ga", 0.1686, 0.668, 0.0583], ["Ga", 0.335, 0.0021, 0.0576], ["Ga", 0.168, 0.1659, 0.0559], ["Ga", 0.3332, 0.4999, 0.0568], ["Ga", 0.5012, 0.8334, 0.0576], ["Ga", 0.4983, 0.3325, 0.0567], ["Ga", 0.6667, 0.6661, 0.0579], ["Ga", 0.8333, 0.0001, 0.0566], ["Ga", 0.6672, 0.1663, 0.0574], ["Ga", 0.8312, 0.4996, 0.0577], ["Ga", 0.9987, 0.8327, 0.0572], ["Ga", 0.0004, 0.3294, 0.0569], ["N", 0.0, 0.5, 0.0715], ["N", 0.1667, 0.8333, 0.0715], ["N", 0.0, 0.0, 0.0715], ["N", 0.1667, 0.3333, 0.0715], ["N", 0.3333, 0.6667, 0.0715], ["N", 0.3333, 0.1667, 0.0715], ["N", 0.5, 0.5, 0.0715], ["N", 0.6667, 0.8333, 0.0715], ["N", 0.5, 0.0, 0.0715], ["N", 0.6667, 0.3333, 0.0715], ["N", 0.8333, 0.6667, 0.0715], ["N", 0.8333, 0.1667, 0.0715], ["Ga", 0.0, 0.5, 0.1147], ["Ga", 0.1667, 0.8333, 0.1147], ["Ga", 0.0, 0.0, 0.1147], ["Ga", 0.1667, 0.3333, 0.1147], ["Ga", 0.3333, 0.6667, 0.1147], ["Ga", 0.3333, 0.1667, 0.1147], ["Ga", 0.5, 0.5, 0.1147], ["Ga", 0.6667, 0.8333, 0.1147], ["Ga", 0.5, 0.0, 0.1147], ["Ga", 0.6667, 0.3333, 0.1147], ["Ga", 0.8333, 0.6667, 0.1147], ["Ga", 0.8333, 0.1667, 0.1147], ["N", 0.1667, 0.6667, 0.1289], ["N", 0.3333, 1.0, 0.1289], ["N", 0.1667, 0.1667, 0.1289], ["N", 0.3333, 0.5, 0.1289], ["N", 0.5, 0.8333, 0.1289], ["N", 0.5, 0.3333, 0.1289], ["N", 0.6667, 0.6667, 0.1289], ["N", 0.8333, 1.0, 0.1289], ["N", 0.6667, 0.1667, 0.1289], ["N", 0.8333, 0.5, 0.1289], ["N", 0.0, 0.8333, 0.1289], ["N", 1.0, 0.3333, 0.1289], ["Ga", 0.1667, 0.6667, 0.1721], ["Ga", 0.3333, 1.0, 0.1721], ["Ga", 0.1667, 0.1667, 0.1721], ["Ga", 0.3333, 0.5, 0.1721], ["Ga", 0.5, 0.8333, 0.1721], ["Ga", 0.5, 0.3333, 0.1721], ["Ga", 0.6667, 0.6667, 0.1721], ["Ga", 0.8333, 1.0, 0.1721], ["Ga", 0.6667, 0.1667, 0.1721], ["Ga", 0.8333, 0.5, 0.1721], ["Ga", 0.0, 0.8333, 0.1721], ["Ga", 1.0, 0.3333, 0.1721], ["N", 0.0, 0.5, 0.1862], ["N", 0.1667, 0.8333, 0.1862], ["N", 0.0, 0.0, 0.1862], ["N", 0.1667, 0.3333, 0.1862], ["N", 0.3333, 0.6667, 0.1862], ["N", 0.3333, 0.1667, 0.1862], ["N", 0.5, 0.5, 0.1862], ["N", 0.6667, 0.8333, 0.1862], ["N", 0.5, 0.0, 0.1862], ["N", 0.6667, 0.3333, 0.1862], ["N", 0.8333, 0.6667, 0.1862], ["N", 0.8333, 0.1667, 0.1862], ["Ga", 0.0, 0.5, 0.2295], ["Ga", 0.1667, 0.8333, 0.2295], ["Ga", 0.0, 0.0, 0.2295], ["Ga", 0.1667, 0.3333, 0.2295], ["Ga", 0.3333, 0.6667, 0.2295], ["Ga", 0.3333, 0.1667, 0.2295], ["Ga", 0.5, 0.5, 0.2295], ["Ga", 0.6667, 0.8333, 0.2295], ["Ga", 0.5, 0.0, 0.2295], ["Ga", 0.6667, 0.3333, 0.2295], ["Ga", 0.8333, 0.6667, 0.2295], ["Ga", 0.8333, 0.1667, 0.2295], ["N", 0.1667, 0.6667, 0.2436], ["N", 0.3333, 1.0, 0.2436], ["N", 0.1667, 0.1667, 0.2436], ["N", 0.3333, 0.5, 0.2436], ["N", 0.5, 0.8333, 0.2436], ["N", 0.5, 0.3333, 0.2436], ["N", 0.6667, 0.6667, 0.2436], ["N", 0.8333, 1.0, 0.2436], ["N", 0.6667, 0.1667, 0.2436], ["N", 0.8333, 0.5, 0.2436], ["N", 0.0, 0.8333, 0.2436], ["N", 1.0, 0.3333, 0.2436], ["H", 0.3333, 1.0, 0.2661], ["H", 0.1667, 0.1667, 0.2661], ["H", 0.3333, 0.5, 0.2661], ["H", 0.5, 0.8333, 0.2661], ["H", 0.6667, 0.6667, 0.2661], ["H", 0.6667, 0.1667, 0.2661], ["H", 0.8333, 0.5, 0.2661], ["H", 0.0, 0.8333, 0.2661], ["H", 1.0, 0.3333, 0.2661], ["O", 0.7451, 0.239, 0.8711], ["Be", 0.4543, 0.8827, 0.7158], ["Be", 0.2024, 0.4566, 0.7633], ["In", 0.0404, 0.2053, 0.7302], ["Be", 0.5238, 0.8453, 0.884], ["Be", 0.9324, 0.9264, 0.7274], ["Be", 0.7722, 0.6884, 0.8166], ["O", 0.1157, 0.394, 0.7923], ["Be", 0.0603, 0.1882, 0.8523], ["Be", 0.2181, 0.7804, 0.8396], ["In", 0.6585, 0.1579, 0.6806], ["O", 0.5193, 0.5371, 0.9611], ["O", 0.5152, 0.7977, 0.9162], ["O", 0.6304, 0.2837, 0.9613], ["O", 0.474, 0.3394, 0.9155], ["O", 0.1987, 0.2316, 0.7016], ["O", 0.9448, 0.0265, 0.8562], ["O", 0.3096, 0.8615, 0.7646], ["O", 0.4399, 0.7384, 0.7888], ["Be", 0.6198, 0.6478, 0.8701], ["O", 0.6961, 0.8045, 0.9614], ["O", 0.3099, 0.2082, 0.6587], ["Be", 0.2527, 0.8475, 0.7954], ["Be", 0.3253, 0.3715, 0.7172], ["O", 0.2609, 0.0274, 0.7003], ["Be", 0.5777, 0.1268, 0.8822], ["Be", 0.9876, 0.6807, 0.7922], ["In", 0.636, 0.4508, 0.6917], ["O", 0.5931, 0.3971, 0.7796], ["Be", 0.8241, 0.921, 0.946], ["In", 0.7141, 0.9753, 0.7414], ["O", 0.3009, 0.8192, 0.7037], ["Be", 0.1317, 0.6305, 0.8888], ["O", 0.2156, 0.3488, 0.957], ["O", 0.5344, 0.5553, 0.6591], ["O", 0.3533, 0.7024, 0.9605], ["O", 0.2781, 0.4358, 0.9001], ["O", 0.7431, 0.5701, 0.7327], ["O", 0.8432, 0.1537, 0.6617], ["Be", 0.5078, 0.6419, 0.7845], ["O", 0.9198, 0.1784, 0.9014], ["Be", 0.3235, 0.1912, 0.6946], ["O", 0.9644, 0.4412, 0.6591], ["Be", 0.034, 0.9441, 0.9313], ["O", 0.0859, 0.0591, 0.9063], ["O", 0.8343, 0.0325, 0.7902], ["O", 0.7642, 0.3141, 0.8121], ["O", 0.7398, 0.471, 0.8957], ["O", 0.9827, 0.276, 0.8467], ["O", 0.3274, 0.6314, 0.6611], ["O", 0.1071, 0.6327, 0.9224], ["Be", 0.0786, 0.4407, 0.8514], ["O", 0.9932, 0.8499, 0.7052], ["In", 0.7356, 0.904, 0.8287], ["Be", 0.9115, 0.9434, 0.7779], ["O", 0.5924, 0.1813, 0.9147], ["O", 0.6426, 0.702, 0.7052], ["In", 0.3244, 0.1485, 0.8461], ["Be", 0.666, 0.6511, 0.9487], ["O", 0.501, 0.9966, 0.9606], ["O", 0.446, 0.3259, 0.714], ["O", 0.2204, 0.2582, 0.8569], ["O", 0.3568, 0.8945, 0.8228], ["O", 0.371, 0.5263, 0.7058], ["O", 0.8761, 0.0182, 0.7083], ["Be", 0.7386, 0.3233, 0.9022], ["Be", 0.3336, 0.9083, 0.8877], ["O", 0.4614, 0.0036, 0.6612], ["O", 0.6237, 0.679, 0.8096], ["Be", 0.6008, 0.4759, 0.9045], ["O", 0.3847, 0.4792, 0.8025], ["O", 0.0356, 0.8399, 0.8592], ["O", 0.5259, 0.1648, 0.8479], ["Be", 0.0044, 0.3254, 0.6695], ["Be", 0.4951, 0.0045, 0.8408], ["O", 0.0355, 0.381, 0.704], ["O", 0.9997, 0.7188, 0.7596], ["O", 0.9742, 0.9779, 0.9591], ["Be", 0.9677, 0.9057, 0.8417], ["O", 0.2777, 0.014, 0.8808], ["Be", 0.9328, 0.0415, 0.8952], ["Be", 0.1145, 0.9234, 0.8879], ["Be", 0.168, 0.792, 0.9319], ["Be", 0.3563, 0.7384, 0.7596], ["In", 0.3721, 0.3014, 0.7785], ["O", 0.1258, 0.3114, 0.6553], ["O", 0.7987, 0.8391, 0.7512], ["In", 0.3752, 0.5605, 0.9349], ["O", 0.4963, 0.9635, 0.8752], ["O", 0.6211, 0.7995, 0.869], ["Be", 0.7087, 0.6971, 0.735], ["O", 0.8088, 0.6535, 0.6661], ["O", 0.8512, 0.4414, 0.761], ["O", 0.8655, 0.3632, 0.9233], ["Be", 0.8227, 0.3254, 0.739], ["Be", 0.7549, 0.4252, 0.7896], ["In", 0.8988, 0.6133, 0.8555], ["O", 0.7743, 0.3386, 0.7073], ["O", 0.1977, 0.8623, 0.9639], ["Be", 0.4337, 0.8427, 0.9396], ["Be", 0.3124, 0.4362, 0.8661], ["O", 0.8573, 0.2091, 0.7493], ["In", 0.2539, 0.2504, 0.92], ["Be", 0.1044, 0.95, 0.6794], ["O", 0.2863, 0.1252, 0.8023], ["O", 0.8968, 0.8554, 0.8104], ["Be", 0.9333, 0.7012, 0.6903], ["O", 0.4814, 0.5117, 0.8585], ["Be", 0.6206, 0.5024, 0.7558], ["In", 0.8997, 0.2494, 0.7959], ["Be", 0.6896, 0.7141, 0.6729], ["Be", 0.2408, 0.4575, 0.8141], ["Be", 0.6383, 0.1494, 0.9484], ["In", 0.2092, 0.5934, 0.7029], ["O", 0.1586, 0.8613, 0.6601], ["O", 0.7883, 0.1457, 0.9567], ["O", 0.4854, 0.7833, 0.734], ["O", 0.331, 0.8881, 0.9221], ["Be", 0.3435, 0.9845, 0.9503], ["O", 0.9744, 0.5999, 0.7064], ["Be", 0.5089, 0.2474, 0.9367], ["Be", 0.4106, 0.5644, 0.6731], ["O", 0.23, 0.5919, 0.7492], ["Be", 0.3075, 0.931, 0.6786], ["O", 0.7379, 0.8616, 0.6584], ["O", 0.2398, 0.7578, 0.8719], ["O", 0.602, 0.9812, 0.8217], ["O", 0.7543, 0.6744, 0.8527], ["Be", 0.6843, 0.2503, 0.84], ["O", 0.3543, 0.1381, 0.9545], ["O", 0.5868, 0.0284, 0.7171], ["O", 0.0146, 0.5204, 0.8673], ["Be", 0.6614, 0.7957, 0.906], ["O", 0.0362, 0.0281, 0.7533], ["O", 0.0283, 0.0324, 0.6614], ["O", 0.1193, 0.7341, 0.812], ["O", 0.0522, 0.8265, 0.9176], ["Be", 0.9249, 0.4474, 0.6932], ["O", 0.6321, 0.3152, 0.6593], ["O", 0.2329, 0.4986, 0.8456], ["Be", 0.1647, 0.2029, 0.6676], ["Be", 0.8627, 0.0079, 0.6731], ["O", 0.6294, 0.6324, 0.9098], ["O", 0.5491, 0.5965, 0.7541], ["Be", 0.4702, 0.8634, 0.807], ["In", 0.8991, 0.5669, 0.9292], ["O", 0.2513, 0.3542, 0.7501], ["Be", 0.5013, 0.6506, 0.7239], ["Be", 0.8979, 0.5816, 0.7411], ["In", 0.1672, 0.8686, 0.7346], ["O", 0.8147, 0.9124, 0.9126], ["Be", 0.8831, 0.2368, 0.8743], ["Be", 0.5024, 0.5488, 0.8262], ["O", 0.7994, 0.6308, 0.9588], ["Be", 0.8788, 0.2339, 0.9291], ["O", 0.8387, 0.5876, 0.8079]]}, "definitions": "The barrier for holes is the channel's valence edge less the insulator's, and that for electrons is the insulator's conduction edge less the channel's. By our own rule, the glass's valence edge passes over one filled level for every 20 anions, which in oxides usually puts it 0.2 to 0.7 eV under the highest, and with nitrogen can put it further. Its conduction edge passes over up to as many empty levels that are spread over fewer than ten atoms.", "run_times": ["r²SCAN and HSE06 on the channel's crystal (4 atoms): 11 s on 16 vCPUs (Intel Xeon).", "melt, quench and vibrations of the glass with PET-MAD, 6 runs (147 atoms): 3,215 to 3,919 s each on 4 vCPUs (AMD EPYC).", "r²SCAN relaxation of the glass in the DFT code, 6 runs (147 atoms): 202 to 343 s each on 16 vCPUs (Intel Xeon).", "levels of the glass in the DFT code, once with HSE06 and twice with dielectric-dependent PBE0, 6 runs (147 atoms): 255 to 648 s each on 16 vCPUs (Intel Xeon).", "melt and quench of the insulator on the channel with PET-MAD, 10 runs (324 atoms): 905 to 3,066 s each on 16 vCPUs (AMD EPYC, Intel Xeon).", "r²SCAN relaxation of the stack in the DFT code, 10 runs (414 atoms): 380 to 830 s each on 16 vCPUs (Intel Xeon)."]}